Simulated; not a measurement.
{"formula": "RbSbBrF3", "space_group": "P-1", "property": "Seebeck coefficient against doping and temperature", "of": {"carriers": "electrons"}, "method": {"name": "Boltzmann equation at a constant relaxation time, on HSE06's bands with spin–orbit coupling, as our own script fitted them to its levels and r²SCAN's", "program": "The DFT code and BoltzTraP2 26.3.1", "known_error": "In our only tests with gaps over 1 eV in r²SCAN, on three oxides and TiCoSb, whose gaps reach 2.2 eV, it fell short of all 14 measured coefficients, typically by a third. Our checks add no k-points between the lines that a note describes, so a value can occasionally be off by several times what they show, above all where many bands cross near an edge, as in a supercell."}, "notes": ["Each mass is that of one parabolic band with as many electrons and the same conductivity or Seebeck coefficient.", "The values without an axis are for grains of all orientations side by side. In so low a symmetry the axes are the conductivity's principal ones, which are found anew at each doping and temperature.", "While one sign of carrier conducts, the coefficient depends on how the relaxation time changes with energy, and not on its length. The second set of values has scattering in proportion to the density of states, which in doped crystals missed measurements by more, nearly always falling short, and sometimes had the wrong sign.", "The highest power factor is sought among the dopings of 10¹⁷ to 10²¹ per cm³ that give the coefficient the carriers' own sign, and leave the Fermi level within 0.5 eV of the gap.", "Doping only moves the Fermi level in the static crystal's bands, which is crude at 10²¹ per cm³. Phonon drag and polarons are left out, and whether the crystal can be so doped or so heated isn't calculated.", "The remaining notes are on the crystal's structure and ground state.", "The gap of a halide in r²SCAN is typically 25 to 35% too narrow, by our tests."], "values": {"net_doping_per_cm3": [1e+18, 1e+19, 1e+20, 1e+21], "seebeck_coefficient_microvolt_per_K": {"300 K": [-495, -299, -127, -49], "600 K": [-599, -402, -215, -79], "900 K": [-664, -466, -273, -105]}, "seebeck_coefficient_with_scattering_by_density_of_states_microvolt_per_K": {"300 K": [-442, -248, -79, 28], "600 K": [-528, -331, -142, 12], "900 K": [-588, -390, -195, -21]}, "seebeck_coefficient_by_axis_microvolt_per_K": {"best conducting": {"300 K": [-495, -300, -128, -42], "600 K": [-598, -401, -214, -73], "900 K": [-663, -465, -272, -104]}, "second": {"300 K": [-496, -300, -129, -55], "600 K": [-604, -407, -221, -86], "900 K": [-669, -471, -278, -107]}, "third": {"300 K": [-493, -297, -121, -57], "600 K": [-592, -394, -207, -81], "900 K": [-658, -460, -268, -103]}}, "conductivity_over_relaxation_time_1e18_per_ohm_m_s": {"300 K": [0.029, 0.29, 2.7, 17], "600 K": [0.024, 0.23, 2.2, 14], "900 K": [0.017, 0.17, 1.6, 11]}, "conductivity_over_relaxation_time_by_axis_1e18_per_ohm_m_s": {"best conducting": {"300 K": [0.045, 0.45, 4.2, 26], "600 K": [0.037, 0.36, 3.4, 21], "900 K": [0.026, 0.26, 2.5, 16]}, "second": {"300 K": [0.028, 0.28, 2.6, 18], "600 K": [0.023, 0.23, 2.2, 15], "900 K": [0.017, 0.17, 1.6, 11]}, "third": {"300 K": [0.014, 0.14, 1.3, 6.6], "600 K": [0.011, 0.11, 0.99, 5.6], "900 K": [0.0075, 0.074, 0.7, 4.5]}}, "fermi_level_above_the_conduction_band_bottom_eV": {"300 K": [-0.08, -0.02, 0.06, 0.24], "600 K": [-0.23, -0.11, 0.02, 0.21], "900 K": [-0.42, -0.24, -0.05, 0.17]}, "conductivity_mass_in_electron_masses": {"300 K": [0.97, 0.98, 1.1, 1.7], "600 K": [1.2, 1.2, 1.3, 2.1], "900 K": [1.7, 1.7, 1.8, 2.7]}, "seebeck_mass_in_electron_masses": {"300 K": [1.0, 1.0, 1.0, 1.6], "600 K": [1.1, 1.1, 1.2, 1.4], "900 K": [1.3, 1.3, 1.3, 1.3]}, "highest_power_factor_over_relaxation_time_1e10_W_per_m_K2_s": {"300 K": 4.3, "600 K": 12, "900 K": 15}, "doping_at_that_power_factor_per_cm3": {"300 K": 9e+19, "600 K": 3e+20, "900 K": 4e+20}, "seebeck_coefficient_at_that_power_factor_microvolt_per_K": {"300 K": -134, "600 K": -146, "900 K": -174}, "gap_of_these_bands_eV": 4.69}, "structure": {"cell": {"a": 4.494, "b": 7.7, "c": 8.97, "alpha": 110.45, "beta": 100.04, "gamma": 104.07}, "sites": [["Rb", "2i", 0.0148, 0.189, 0.3504], ["Sb", "2i", 0.314, 0.6608, 0.2078], ["Br", "2i", 0.437, 0.2675, 0.0714], ["F", "2i", 0.2209, 0.2584, 0.6988], ["F", "2i", 0.305, 0.6232, 0.415], ["F", "2i", 0.3962, 0.9446, 0.3189]], "relaxed_in": "r²SCAN", "starting_structure": "a measured one from the Crystallography Open Database"}, "ground_state": {"method": "r²SCAN", "program": "dft", "energy_above_hull_meV_per_atom": 0, "magnetic_order": "none"}, "notes_on_the_results": {"notes": ["The bands are r²SCAN's, corrected by a fit to HSE06's own levels at 42 k-points. Near the edges the fit misses a point that is left out of it by about 1 meV, on average.", "The bands have a gap of 4.69 eV, against a gap of 4.11 eV in r²SCAN with spin–orbit coupling.", "Within 0.3 eV of their bottom, the conduction bands have minima at the zone-boundary point k = (0, 0.5, −0.5) (one valley) and at a point near k = (−0.3, 0.18, 0.25) (2 valleys, 0.20 eV higher). Here k is in the reciprocal axes of the conventional cell. Valleys with a barrier of under 15 meV between them count as one. Where two bands cross, the interpolation can make the crossing look like a valley.", "The sums count the calculated bands' states within 1.2 eV of the band edges, with BoltzTraP2's limit on the Fermi function's argument (fd._FD_XMAX) set to 60. For the second set, our script finds the mean squared velocity at each energy in bins of 0.005 meV, on up to eight randomly shifted k-meshes.", "BoltzTraP2 interpolated the bands from 1,044 k-points that symmetry leaves distinct, and misses further points near the edges by about 1 meV. The crystal's lattice planes lie up to 8.1 Å apart, so each k-point near a band edge was put on a line of 16 across the zone, at right angles to those planes. As a check, the sums were repeated with lines of half as many, and with a Fourier series that is smoother from one line to the next, each time with other random shifts. That changes the given tables of Seebeck coefficients and conductivities by 1% or less, with a coefficient's size taken as at least 86 μV/K and at most 500."]}, "run_times": {"this_property": ["r²SCAN+SOC single point with band energies, 4 runs (12 atoms, 45 k-points): from 12 s (bands at 10 k-points) to 38 s (bands at 108 k-points) on 16 vCPUs (AMD EPYC), summing to 1.7 min.", "Gaussian-process model of a hybrid's correction to the bands, 3 runs: 1 to 2 s each on 4 vCPUs (AMD EPYC), summing to 5 s.", "HSE06+SOC single point with band energies, 2 runs (12 atoms, 16 k-points, light settings): 71 s (bands at 14 k-points) and 1.8 min (bands at 18 k-points) on 16 vCPUs (AMD EPYC).", "r²SCAN+SOC single point with band energies, 7 runs (12 atoms, 45 k-points): from 39 s to 63 s (both of those: bands at 127 k-points) on 16 vCPUs (Intel Xeon), summing to 5.7 min.", "BoltzTraP2, band interpolation and Boltzmann transport, 3 runs (12 atoms, 8 bands): from 17 s (524 irreducible k-points) to 32 s (1,044 irreducible k-points) on 4 vCPUs (AMD EPYC), summing to 71 s.", "BoltzTraP2, band interpolation and search for valleys (12 atoms, 8 bands, 164 irreducible k-points): 3 s on 4 vCPUs (AMD EPYC).", "Together these used 2.8 vCPU-hours."]}}